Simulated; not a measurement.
{"formula": "Na3In2(PO4)3", "space_group": "C2/c", "property": "band gap", "method": {"name": "HSE06, without phonons or spin–orbit coupling, but for the values that name the coupling", "program": "dft", "known_error": "In our tests on crystals other than halides to which it gave 4 to 6 eV, HSE06 missed 14 measured band gaps by 0.4 eV on average, nearly always too narrow, and 28 edges of absorption by as much, either way."}, "notes": ["HSE06's band edges were sought on its k-mesh, at points where the ground state's bands lie at or near their edges, and where its own levels pointed to a narrower gap. So a place that symmetry doesn't fix is usually taken from those bands, and is only rough.", "Coordinates of k are in the reciprocal axes of the conventional cell."], "caution": "The crystal's structure or ground state is in some doubt; see the notes after the results.", "values": {"band_gap_eV": 5.37, "gap_type": "indirect", "valence_top_at": "near k = (0.05, 0, −0.44)", "conduction_bottom_at": "Γ", "least_direct_gap_eV": 5.41, "least_direct_gap_at": "Γ", "band_gap_with_spin_orbit_eV": 5.37}, "structure": {"cell": {"a": 12.454, "b": 12.787, "c": 6.605, "beta": 114.15}, "sites": [["Na", "4a", 0, 0, 0], ["Na", "4e", 0, 0.2241, 0.25], ["Na", "4e", 0, 0.5171, 0.25], ["In", "8f", 0.2276, 0.3439, 0.1561], ["P", "4e", 0, 0.7738, 0.25], ["P", "8f", 0.2388, 0.3982, 0.634], ["O", "8f", 0.051, 0.2971, 0.9561], ["O", "8f", 0.0889, 0.1518, 0.7162], ["O", "8f", 0.1365, 0.0764, 0.3316], ["O", "8f", 0.1648, 0.4983, 0.6224], ["O", "8f", 0.1708, 0.3368, 0.4171], ["O", "8f", 0.2377, 0.3291, 0.8288]], "relaxed_in": "r²SCAN", "starting_structure": "a calculated one from the Materials Project"}, "ground_state": {"method": "r²SCAN", "program": "dft", "energy_above_hull_meV_per_atom": 0, "band_gap_eV": 4.23, "magnetic_order": "none"}, "notes_on_the_results": {"notes": ["Spin–orbit coupling doesn't change the gap in r²SCAN on this structure, and so is taken not to change HSE06's.", "The remaining notes are on the crystal's structure and ground state.", "Learned potentials relaxed some other structures of this formula and put them higher, and DFT didn't calculate them, so one may still be lower."]}, "run_times": {"this_property": ["HSE06 single point with band energies (40 atoms, 12 k-points, bands at 4 k-points): 32 s on 16 vCPUs (AMD EPYC).", "r²SCAN+SOC single point with band energies (40 atoms, 24 k-points, with a search for the band edges over many further k-points): 30 s on 16 vCPUs (AMD EPYC).", "Together these used 17 vCPU-minutes.", "Of these, the runs added for a study of the band edges with spin–orbit coupling (methods run: r²SCAN+SOC) used 8.0 vCPU-minutes.", "A calculation may also rest on runs that weren't added for it."]}}